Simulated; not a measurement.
{"formula": "BaB2O4", "space_group": "R3c", "property": "Seebeck coefficient against doping and temperature", "of": {"carriers": "holes"}, "method": {"name": "Boltzmann equation at a constant relaxation time, on HSE06's bands with spin–orbit coupling, as our own script fitted them to its levels and r²SCAN's", "program": "The DFT code and BoltzTraP2 26.3.1", "known_error": "In our only tests with gaps over 1 eV in r²SCAN, on three oxides and TiCoSb, whose gaps reach 2.2 eV, it fell short of all 14 measured coefficients, typically by a third. Our checks add no k-points between the lines that a note describes, so a value can occasionally be off by several times what they show, above all where many bands cross near an edge, as in a supercell."}, "notes": ["Each mass is that of one parabolic band with as many holes and the same conductivity or Seebeck coefficient.", "The values without an axis are for grains of all orientations side by side.", "While one sign of carrier conducts, the coefficient depends on how the relaxation time changes with energy, and not on its length. The second set of values has scattering in proportion to the density of states, which in doped crystals missed measurements by more, nearly always falling short, and sometimes had the wrong sign.", "The highest power factor is sought among the dopings of 10¹⁷ to 10²¹ per cm³ that give the coefficient the carriers' own sign, and leave the Fermi level within 0.5 eV of the gap.", "Doping only moves the Fermi level in the static crystal's bands, which is crude at 10²¹ per cm³. Phonon drag and polarons are left out, and whether the crystal can be so doped or so heated isn't calculated.", "The remaining notes are on the crystal's structure and ground state.", "A real form can lie above another if it is made at high pressure or temperature. DFT can also misrank two forms, as r²SCAN puts rutile above anatase, and hcp Co above bcc.", "The gap in r²SCAN is typically 20 to 30% too narrow, by our tests."], "caution": "Some of these results are doubtful; see the notes after them.", "structure": {"cell": {"a": 12.57, "c": 12.701}, "sites": [["Ba", "18b", 0.0032, 0.3601, 0], ["B", "18b", 0.1232, 0.0221, 0.1382], ["B", "18b", 0.1296, 0.0426, 0.8761], ["O", "18b", 0.0218, 0.1186, 0.6357], ["O", "18b", 0.0413, 0.1241, 0.3782], ["O", "18b", 0.1417, 0.4288, 0.8116], ["O", "18b", 0.1696, 0.4177, 0.5374]], "relaxed_in": "r²SCAN", "starting_structure": "a measured one from the Crystallography Open Database"}, "values": {"net_doping_per_cm3": [1e+18, 1e+19, 1e+20, 1e+21], "seebeck_coefficient_microvolt_per_K": {"300 K": [722, 523, 325, 127], "600 K": [762, 563, 364, 161], "900 K": [787, 589, 390, 189]}, "seebeck_coefficient_with_scattering_by_density_of_states_microvolt_per_K": {"300 K": [688, 490, 293, 108], "600 K": [761, 563, 365, 170], "900 K": [792, 594, 395, 196]}, "seebeck_coefficient_by_axis_microvolt_per_K": {"a": {"300 K": [724, 526, 328, 129], "600 K": [762, 564, 365, 161], "900 K": [786, 587, 388, 187]}, "c": {"300 K": [714, 516, 317, 120], "600 K": [761, 562, 364, 162], "900 K": [792, 594, 395, 196]}}, "conductivity_over_relaxation_time_1e18_per_ohm_m_s": {"300 K": [0.0034, 0.034, 0.33, 2.7], "600 K": [0.0019, 0.019, 0.18, 1.6], "900 K": [0.0013, 0.013, 0.13, 1.1]}, "conductivity_over_relaxation_time_by_axis_1e18_per_ohm_m_s": {"a": {"300 K": [0.0039, 0.039, 0.38, 3.1], "600 K": [0.0021, 0.021, 0.21, 1.8], "900 K": [0.0015, 0.015, 0.14, 1.3]}, "c": {"300 K": [0.0025, 0.025, 0.25, 1.9], "600 K": [0.0013, 0.013, 0.13, 1.1], "900 K": [0.00093, 0.0093, 0.092, 0.82]}}, "fermi_level_below_the_valence_band_top_eV": {"300 K": [-0.17, -0.11, -0.05, 0.02], "600 K": [-0.39, -0.27, -0.15, -0.02], "900 K": [-0.62, -0.44, -0.26, -0.07]}, "conductivity_mass_in_electron_masses": {"300 K": [8.2, 8.3, 8.4, 10], "600 K": [15, 15, 15, 18], "900 K": [22, 22, 22, 25]}, "seebeck_mass_in_electron_masses": {"300 K": [5.9, 5.9, 5.8, 4.8], "600 K": [4.0, 4.0, 3.9, 3.4], "900 K": [3.2, 3.2, 3.2, 2.9]}, "highest_power_factor_over_relaxation_time_1e10_W_per_m_K2_s": {"300 K": 5.3, "600 K": 4.4, "900 K": 4.0}, "doping_at_that_power_factor_per_cm3": {"300 K": 5e+20, "600 K": 6e+20, "900 K": 9e+20}, "seebeck_coefficient_at_that_power_factor_microvolt_per_K": {"300 K": 193, "600 K": 203, "900 K": 199}, "gap_of_these_bands_eV": 6.61}, "ground_state": {"method": "r²SCAN", "program": "dft", "energy_above_hull_meV_per_atom": 8, "magnetic_order": "none"}, "notes_on_the_results": {"notes": ["The holes are so heavy that they may hop rather than move in bands, which the calculation assumes.", "The bands are r²SCAN's, corrected by a fit to HSE06's own levels at 34 k-points. Near the edges the fit misses a point that is left out of it by about 3 meV, on average.", "The bands have a gap of 6.61 eV, against a gap of 5.47 eV in r²SCAN with spin–orbit coupling.", "Within 0.3 eV of their top, the valence bands have maxima at the zone-boundary point k = (0, 1, 0.5) (one valley, shared by 2 bands), at a point near k = (0.33, 0.25, 0.02) (one valley, 0.22 eV lower) and at Γ (one valley, in one spin–orbit branch, 0.22 eV lower). Here k is in the reciprocal axes of the conventional cell. Valleys with a barrier of under 15 meV between them count as one. Where the coupling parts the spins, a valley that is named for a point may lie beside it. Where two bands cross, the interpolation can make the crossing look like a valley.", "The sums count the calculated bands' states within 1.2 eV of the band edges, with BoltzTraP2's limit on the Fermi function's argument (fd._FD_XMAX) set to 60. For the second set, our script finds the mean squared velocity at each energy in bins of 0.005 meV, on up to eight randomly shifted k-meshes.", "BoltzTraP2 interpolated the bands from 211 k-points that symmetry leaves distinct, and misses further points near the edges by about 1 meV. The crystal's lattice planes lie up to 8.3 Å apart, so each k-point near a band edge was put on a line of 12 across the zone, at right angles to those planes. As a check, the sums were repeated with lines of half as many, with other random shifts. That changes the given tables of Seebeck coefficients and conductivities by 3% or less, with a coefficient's size taken as at least 86 μV/K and at most 500.", "The remaining notes are on the crystal's structure and ground state.", "The crystal lies 8 meV per atom above another structure of this formula, one from our own calculations in space group P2_1/c."]}, "run_times": {"this_property": ["r²SCAN+SOC single point with band energies, 5 runs (42 atoms, 3×3×3 k-mesh): from 22 s (bands at 4 k-points) to 2.1 min (bands at 58 k-points) on 16 vCPUs (AMD EPYC), summing to 4.6 min.", "Gaussian-process model of a hybrid's correction to the bands, 3 runs: 1 to 2 s each on 4 vCPUs (AMD EPYC), summing to 5 s.", "HSE06+SOC single point with band energies, 5 runs (42 atoms, 2×2×2 k-mesh, bands at 6 k-points, light settings): 4.3 to 5.0 min each on 32 vCPUs (AMD EPYC), summing to 24 min.", "r²SCAN+SOC single point with band energies, 3 runs (42 atoms, 3×3×3 k-mesh): from 2.2 min (bands at 57 k-points) to 2.9 min (bands at 58 k-points) on 16 vCPUs (Intel Xeon), summing to 7.7 min.", "BoltzTraP2, band interpolation and Boltzmann transport, 2 runs (42 atoms): 32 s (52 bands, 211 irreducible k-points) and 38 s (50 bands, 129 irreducible k-points) on 4 vCPUs (AMD EPYC).", "BoltzTraP2, band interpolation and search for valleys (42 atoms, 52 bands, 45 irreducible k-points): 2 s on 4 vCPUs (AMD EPYC).", "Together these used 16 vCPU-hours."]}}